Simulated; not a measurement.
{"formula": "Sc6CoTe2", "space_group": "P-62m", "property": "electric field gradients and quadrupole couplings", "method": {"name": "r²SCAN", "program": "dft", "known_error": "In our tests on 74 crystals, none a known magnet or with a U, 83 quadrupole couplings lay typically 10% from the measured ones, but small ones can be far off, and in four salts with nearly degenerate d orbitals Fe's Mössbauer splittings were mostly 1.6 to 3 times too large."}, "notes": ["The gradients are for atoms at rest. Vzz is the tensor's principal value of largest size. A coupling is the size of eQVzz/h, for the isotope's tabulated quadrupole moment Q (Stone, IAEA, INDC(NDS)-0833, 2021). A site's number counts its element's sites in the structure's order.", "Spin–orbit coupling is left out, which can move the gradients at and beside Te. In our tests it moved some heavy elements' by next to nothing, and Bi's in Bi₂Se₃ by over half.", "The remaining notes are on the crystal's structure and ground state.", "r²SCAN can give a metal moments that are too large, or that the real one lacks, and can choose the wrong order."], "caution": "Some of these results are doubtful; see the notes after them.", "structure": {"cell": {"a": 7.714, "c": 3.793}, "sites": [["Sc", "3f", 0.3906, 0, 0], ["Sc", "3g", 0.7663, 0, 0.5], ["Co", "1a", 0, 0, 0], ["Te", "2d", "1/3", "2/3", 0.5]], "relaxed_in": "r²SCAN", "starting_structure": "a calculated one from the Materials Project"}, "values": {"sites": {"Sc1": {"Vzz_1e21_V_per_m2": -3.01, "asymmetry": 0.59, "Vzz_axis": "at right angles to c (towards a neighbouring Co)", "isotope": "45Sc", "quadrupole_coupling_size_MHz": 16.0, "highest_NQR_line_MHz": 3.3}, "Sc2": {"Vzz_1e21_V_per_m2": -2.28, "asymmetry": 0.53, "Vzz_axis": "along c", "isotope": "45Sc", "quadrupole_coupling_size_MHz": 12.1, "highest_NQR_line_MHz": 2.52}, "Co": {"Vzz_1e21_V_per_m2": 2.62, "asymmetry": 0.0, "isotope": "59Co", "quadrupole_coupling_size_MHz": 26.6, "highest_NQR_line_MHz": 5.69}, "Te": {"Vzz_1e21_V_per_m2": -9.43, "asymmetry": 0.0}}}, "ground_state": {"method": "r²SCAN", "program": "dft", "energy_above_hull_meV_per_atom": 0, "magnetic_order": "antiferromagnetic"}, "notes_on_the_results": {"notes": ["At Co and Te, a coarser mesh of k-points may change the gradient by up to a quarter, or by 0.04 × 10²¹ V/m² where it is small.", "The gradients are those of the magnetic state, whose order, uneven filling of the orbitals or slight distortion can give a site a gradient or an asymmetry that the structure's symmetry forbids. Where it makes a site's atoms differ, the largest is given. Vzz runs from −2.28 to −1.72 at Sc2 and from −9.43 to −8.12 at Te. An NQR line leaves out the hyperfine field of that order, which would split it.", "The remaining notes are on the crystal's structure and ground state.", "In its magnetic order, a distortion shifts atoms by up to 0.07 Å, which is averaged out in the structure that is given."]}, "run_times": {"this_property": ["r²SCAN single point with electric field gradients, 4 runs (36 atoms, spin-polarised): from 1.8 min to 4.0 min (both of those: 81 k-points) on 16 vCPUs (AMD EPYC), summing to 12 min."]}}